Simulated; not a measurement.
{"formula": "Co5Ni", "space_group": "P-62m", "property": "orbital make-up of the electronic states", "method": {"name": "r²SCAN, with Löwdin's projections of the states", "program": "our DFT code", "known_error": "In our tests on 61 crystals, our DFT code and VASP agreed within 0.05 eV on a centre and 1 point on a share nine times in ten, but another choice of orbitals often changes a share by 10 to 60% of itself, and typically moves a centre by 0.1 eV, or by 0.3 for an early metal's d and 0.7 for a metal's p."}, "notes": ["Our DFT code projects the states on free atoms' orbitals, made orthogonal by Löwdin's method, and our own script averages over energy, so counts and shares are approximate.", "A shell's centre is the mean energy of the middle 80% of its filled states, over all its element's atoms, and its marks are the means around their 10% and 90% points. Its count includes its share of the bonds, so a formally empty shell has one too.", "Energies are from the Fermi level, and states are counted down to −12 eV. A shell may have gaps between its marks, so its centre is a mean and needn't be a level. Weight in a distant band can pull a mark far out, and the centre too.", "Densities of states are of both spins, and are converged to about 5%, except beside narrow peaks and in dips. Those at the Fermi level are averaged over about 0.1 eV, so beside a steep edge they take in its tail.", "The rest of the states lies in shells that aren't named, such as most elements' outer s, or in no orbital, as between the atoms. Most metals' empty p shells aren't projected on, so their neighbours' counts and shares take in part of that weight.", "The remaining notes are on the crystal's structure and ground state.", "r²SCAN puts the magnetic metals Cr, Fe and Co too low in energy beside many of their compounds, so one that has been made can seem unstable, most of all where that element is among its competing phases.", "r²SCAN can give a metal moments that are too large, or that the real one lacks, and can choose the wrong order."], "structure": {"cell": {"a": 4.286, "c": 3.997}, "sites": [["Co", "2c", "1/3", "2/3", 0], ["Co", "3g", 0.3331, 0, 0.5], ["Ni", "1a", 0, 0, 0]], "relaxed_in": "r²SCAN", "starting_structure": "a calculated one from the Alexandria database"}, "values": {"filled_shells": {"Co 3d": {"electrons_per_atom": 7.8, "centre_eV": -2.73, "lower_mark_eV": -4.9, "upper_mark_eV": -0.9}, "Ni 3d": {"electrons_per_atom": 8.8, "centre_eV": -2.41, "lower_mark_eV": -4.5, "upper_mark_eV": -0.9}}, "states_at_the_fermi_level_per_eV_per_atom": 0.84, "mean_states_per_eV_per_atom_in_ranges_from_the_fermi_level": {"−1.5 to 0 eV": 1.42, "−0.3 to 0 eV": 0.78, "0 to 0.3 eV": 0.73, "0 to 1.5 eV": 1.11}, "shares_at_the_fermi_level_percent": {"Co 3d": 74, "Ni 3d": 15, "the rest": 12}, "states_at_the_fermi_level_per_eV_per_atom_of_its_element": {"Co 3d": 0.74, "Ni 3d": 0.74}}, "ground_state": {"method": "r²SCAN", "program": "our DFT code", "energy_above_hull_meV_per_atom": 23, "magnetic_order": "ferromagnetic"}, "notes_on_the_results": {"notes": ["Within 1.5 eV of the Fermi level the density of states, per eV and atom and averaged over about 0.1 eV, is highest (3.32) at −1.45 eV. It stays above half of that from −1.83 to −1.23 eV, which reaches beyond those 1.5 eV. Within 1.5 eV of the Fermi level it is lowest (0.54) at +0.35 eV."]}, "run_times": {"this_property": ["Our DFT code, r²SCAN single point with density of states (6 atoms, 900 k-points, 5,508-point k-mesh for the density of states, spin-polarised): 33 s on 16 vCPUs (AMD EPYC)."]}}